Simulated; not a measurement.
{"formula": "TiVMo2O6", "space_group": "R3", "property": "band gap", "method": {"name": "HSE06, without phonons or spin–orbit coupling", "program": "our DFT code", "known_error": "In our tests on 44 magnetic insulators of 3d metals, HSE06 missed the measured gap, mostly an edge of absorption, by 0.7 eV on average, and was usually too wide."}, "notes": ["The least direct gap is taken within one spin.", "HSE06's band edges were sought on its k-mesh, at points where the ground state's bands lie at or near their edges, and where its own levels pointed to a narrower gap. So a place that symmetry doesn't fix is usually taken from those bands, and is only rough.", "An atomic sphere holds only a third to three quarters of a 4d or 5d ion's spin.", "Coordinates of k are in the reciprocal axes of the conventional cell.", "The remaining notes are on the crystal's structure and ground state.", "In r²SCAN+U, our DFT code puts Mo₂O₃, of which our lists have no measured sample, 0.2 eV per Mo below a mixture of Mo and MoO₂, with the metal at its fitted energy. VASP, whose U acts on other orbitals, puts it 0.1 eV above. So the energy of a reaction in which trivalent Mo changes its valence is unsure by a few tenths of an eV per Mo, which can bear on the energy above the hull.", "The gap in r²SCAN+U may be too narrow, but a U on Mo or W can also open a gap in a crystal that is really a metal.", "r²SCAN+U can choose the wrong magnetic order, or give one to a crystal that really has none."], "caution": "Some of these results are doubtful; see the notes after them.", "structure": {"cell": {"a": 5.219, "c": 14.349}, "sites": [["Ti", "3a", 0, 0, 0], ["V", "3a", 0, 0, 0.4951], ["Mo", "3a", 0, 0, 0.3002], ["Mo", "3a", 0, 0, 0.8021], ["O", "9b", 0.0279, 0.3353, 0.0626], ["O", "9b", 0.0438, 0.6806, 0.5689]], "relaxed_in": "r²SCAN+U (U = 1.4 eV on Ti, 1 eV on V and 2.7 eV on Mo)", "starting_structure": "a calculated one from the Alexandria database"}, "values": {"band_gap_eV": 1.82, "gap_type": "indirect", "valence_top_at": "zone-boundary point k = (0, 0, 1.5)", "conduction_bottom_at": "near k = (0.38, −0.32, 0.13)", "least_direct_gap_eV": 2.12, "least_direct_gap_at": "zone-boundary point k = (0.5, 0, 0.5)", "sizes_of_the_largest_moments_within_atomic_spheres_μB": {"V": 2.02, "Mo": 1.66}}, "ground_state": {"method": "r²SCAN+U", "program": "our DFT code", "energy_above_hull_meV_per_atom": 30, "band_gap_eV": 1.19, "magnetic_order": "ferrimagnetic"}, "notes_on_the_results": {"notes": ["Both edges belong to the minority spin.", "HSE06 can hold up moments and open a false gap in a compound of a 4d or 5d metal that is really a metal, as many ruthenates and molybdates are.", "The remaining notes are on the crystal's structure and ground state.", "The lowest calculated mixture of competing phases rests on the fitted energy of Mo, with which that metal's compounds are usually off by 0.1 eV for each of its atoms, and seldom by over 0.3. Alloys and other metal-rich compounds of Mo are left out in r²SCAN+U, and one of them might lower the mixture."]}, "run_times": {"this_property": ["Our DFT code, HSE06 single point with band energies (10 atoms, 4×4×4 k-mesh, bands at 3 k-points, spin-polarised): 38 s on 16 vCPUs (AMD EPYC)."]}}